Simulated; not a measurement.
{"formula": "VNi3Pt", "space_group": "Cm", "property": "electric field gradients and quadrupole couplings", "method": {"name": "r²SCAN", "program": "our DFT code", "known_error": "These runs use our DFT code's usual PAW data, as the ground state did."}, "notes": ["The gradients are for atoms at rest. Vzz is the tensor's principal value of largest size. A coupling is the size of eQVzz/h, for the isotope's tabulated quadrupole moment Q (Stone, IAEA, INDC(NDS)-0833, 2021). A site's number counts its element's sites in the structure's order.", "Spin–orbit coupling is left out, which can move the gradients at and beside Pt. In our tests it moved some heavy elements' by next to nothing, and Bi's in Bi₂Se₃ by over half.", "We haven't compared a gradient at Pt with measurement, so the known error doesn't cover it.", "The gradients are those of the magnetic state, whose order, uneven filling of the orbitals or slight distortion can give a site a gradient or an asymmetry that the structure's symmetry forbids. Where it makes a site's atoms differ, the largest is given. An NQR line leaves out the hyperfine field of that order, which would split it."], "caution": "Some of these results are doubtful; see the notes after them.", "structure": {"cell": {"a": 8.119, "b": 3.577, "c": 5.777, "beta": 134.85}, "sites": [["V", "2a", 0, 0, 0], ["Ni", "2a", 0.2059, 0, 0.6101], ["Ni", "2a", 0.3967, 0, 0.1862], ["Ni", "2a", 0.6139, 0, 0.8067], ["Pt", "2a", 0.8027, 0, 0.4027]], "relaxed_in": "r²SCAN", "starting_structure": "a calculated one from the Alexandria database"}, "values": {"sites": {"V": {"Vzz_1e21_V_per_m2": 0.82, "asymmetry": 0.8, "isotope": "51V", "quadrupole_coupling_size_MHz": 1.03, "highest_NQR_line_MHz": 0.205}, "Ni1": {"Vzz_1e21_V_per_m2": -1.77, "asymmetry": 0.06, "isotope": "61Ni", "quadrupole_coupling_size_MHz": 6.94, "highest_NQR_line_MHz": 3.47}, "Ni2": {"Vzz_1e21_V_per_m2": -1.89, "asymmetry": 0.3, "isotope": "61Ni", "quadrupole_coupling_size_MHz": 7.41, "highest_NQR_line_MHz": 3.76}, "Ni3": {"Vzz_1e21_V_per_m2": -1.32, "asymmetry": 0.07, "isotope": "61Ni", "quadrupole_coupling_size_MHz": 5.18, "highest_NQR_line_MHz": 2.59}, "Pt": {"Vzz_1e21_V_per_m2": -8.23, "asymmetry": 0.26, "Vzz_axis": "at 44° to its shortest bond (to Ni)"}}}, "ground_state": {"method": "r²SCAN", "program": "our DFT code", "energy_above_hull_meV_per_atom": 51, "magnetic_order": "ferrimagnetic"}, "notes_on_the_results": {"notes": ["By Löwdin's projections in our DFT code, Pt's d orbitals hold 8.95 electrons, and dxy + dx²−y² − (dxz + dyz)/2 − dz² is −0.03, with z along the axis of Vzz. These counts move charge from anions to cations, so they compare only between sites with like neighbours, and to about 0.03 electron. A positive imbalance makes Vzz more positive, but uneven p orbitals, which aren't counted, often outweigh it.", "The gradient at Pt is what is left of large parts that cancel.", "The gradient at Ni1, Ni2 and Ni3 is less sure than the known error says. In our repeats of gradients over 0.3 × 10²¹ V/m² that passed our other checks, our DFT code's and VASP's sizes differed by over a quarter at 17 of 48 sites of Ni, against 4% of the sites of most other elements.", "At V, Ni1, Ni2 and Ni3, a coarser mesh of k-points may change the gradient by up to a quarter, or by 0.04 × 10²¹ V/m² where it is small.", "Where the asymmetry is near 1, Vzz's sign and axis say little.", "The remaining notes are on the crystal's structure and ground state.", "DFT often gives a metal weak moments that the real one lacks, so this one's may not be real."]}, "run_times": {"this_property": ["Our DFT code, r²SCAN single point with electric field gradients (5 atoms, 6,912 k-points, spin-polarised): 3.6 min on 16 vCPUs (Intel Xeon).", "Our DFT code, r²SCAN single point with electric field gradients on a coarser k-mesh as a check (5 atoms, 3,072 k-points, spin-polarised): 3.6 min on 16 vCPUs (Intel Xeon).", "Our DFT code, r²SCAN single point (5 atoms, 1,620 k-points, spin-polarised): 91 s on 16 vCPUs (AMD EPYC).", "Together these used 2.3 vCPU-hours."]}}